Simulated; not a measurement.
{"series": "A surface atom hands back one end group and leaves with two (the surface: Si(100)-(2×1), with one Cl on each dimer atom; the site: 1; the atom's end groups: Cl₃; the atom's bonds to the solid: 1; the earlier steps: 2 × Cl₂; the group that moves: Cl)", "what_changes": "the atom's replaced neighbours", "about": "These values are gathered from the members' own records, and the series may have further members that aren't given here. A pair of members is compared in the methods that have both. The methods disagree on it if two put it in opposite orders, each by more than any stated margin, and it's otherwise too close to tell if one is within that margin. Signs are counted likewise. A percentage is null where the mean size is within the margin. Agreement between methods doesn't show that they're right.", "quantities": [{"quantity": "the barrier from the lowest earlier minimum on the surface to the saddle, in eV", "methods_and_checks": [{"for": ["1 Ge", "2 Ge", "3 Ge"], "about": "Plane-wave PAW DFT on slabs in the DFT code, with no zero-point terms. A learned potential proposed the structures, r²SCAN+rVV10 converged them, and any other method is a single point on those. Against seven measured activation energies of eliminations from silanes, halodisilanes and germanes in the gas, r²SCAN+rVV10 with zero-point terms was off by 0.18 eV on average (8%), and missed our mark on the changes between like reactions (0.28 eV off, or about 100% of their mean size). On those molecules ωB97M-V (7%) and CCSD(T) (5%) met our marks. Taking SiF₂, SiCl₂, GeCl₂ or GeBr₂ out of a whole dimer on a perfect (100) terrace needed about twice the energy that their measured desorption temperatures imply (2.1 eV or 93% more, for an assumed prefactor of 10¹⁴ per second), which missed our mark, so a real face probably loses them by another route. RPBE has no dispersion term, so can put a state that dispersion binds, as it does a large adsorbed molecule, far too high. The methods' agreement is therefore also counted without it."}, {"for": ["none"], "about": "Plane-wave PAW DFT on slabs in the DFT code, with no zero-point terms. A learned potential proposed the structures, r²SCAN+rVV10 converged them, and any other method is a single point on those. Against seven measured activation energies of eliminations from silanes, halodisilanes and germanes in the gas, r²SCAN+rVV10 with zero-point terms was off by 0.18 eV on average (8%), and missed our mark on the changes between like reactions (0.28 eV off, or about 100% of their mean size). On those molecules ωB97M-V (7%) and CCSD(T) (5%) met our marks. Taking SiF₂, SiCl₂, GeCl₂ or GeBr₂ out of a whole dimer on a perfect (100) terrace needed about twice the energy that their measured desorption temperatures imply (2.1 eV or 93% more, for an assumed prefactor of 10¹⁴ per second), which missed our mark, so a real face probably loses them by another route. RPBE has no dispersion term, so can put a state that dispersion binds, as it does a large adsorbed molecule, far too high. The methods' agreement is therefore also counted without it. A value “on a cluster” is a hybrid's on the slab, corrected to the named method on a cluster that is cut from it, and so isn't independent of that hybrid's."}], "members": [{"member": "1 Ge", "note": "Its own record lists a doubt. Earlier steps left its group in a pit, and the value includes the relief of any strain there. Its layer is crowded, and the value includes that strain or its relief.", "r²SCAN+rVV10": 0.92, "HSE06-D3(BJ)": 0.91, "rev-vdW-DF2": 0.74, "RPBE": 0.66, "ωB97M-V": 0.96}, {"member": "2 Ge", "note": "Its own record lists a doubt. Earlier steps left its group in a pit, and the value includes the relief of any strain there. Its layer is crowded, and the value includes that strain or its relief.", "r²SCAN+rVV10": 1.3, "HSE06-D3(BJ)": 1.31, "rev-vdW-DF2": 1.08, "RPBE": 1.04, "ωB97M-V": 1.4}, {"member": "3 Ge", "note": "No path was found. Earlier steps left its group in a pit, and the value includes the relief of any strain there. Its layer is crowded, and the value includes that strain or its relief."}, {"member": "none", "note": "Its own record lists a doubt. Earlier steps left its group in a pit, and the value includes the relief of any strain there. Its layer is crowded, and the value includes that strain or its relief.", "r²SCAN+rVV10": 0.91, "CCSD(T) on a cluster": 1.09, "HSE06-D3(BJ)": 0.9, "rev-vdW-DF2": 0.72, "RPBE": 0.67, "ωB97M-V": 0.94}], "agreement": {"margin": 0.03, "all methods but RPBE and CCSD(T) on a cluster": {"on_each_member's_sign": {"agree": 3, "disagree": 0}, "on_each_pair's_order": {"agree": 2, "disagree": 0, "too_close_to_tell": 1}}, "all methods": {"on_each_member's_sign": {"agree": 3, "disagree": 0}, "on_each_pair's_order": {"agree": 2, "disagree": 0, "too_close_to_tell": 1}}, "HSE06-D3(BJ) against r²SCAN+rVV10": {"on_each_member's_sign": {"agree": 3, "disagree": 0}, "on_each_pair's_order": {"agree": 2, "disagree": 0, "too_close_to_tell": 1}, "mean_difference": -0.00333, "mean_absolute_difference_as_percent_of_the_mean_size": 1.0, "mean_absolute_difference_in_changes_between_members_as_percent_of_their_mean_size": 5.1}, "rev-vdW-DF2 against r²SCAN+rVV10": {"on_each_member's_sign": {"agree": 3, "disagree": 0}, "on_each_pair's_order": {"agree": 2, "disagree": 0, "too_close_to_tell": 1}, "mean_difference": -0.197, "mean_absolute_difference_as_percent_of_the_mean_size": 18.8, "mean_absolute_difference_in_changes_between_members_as_percent_of_their_mean_size": 10.3}, "ωB97M-V against r²SCAN+rVV10": {"on_each_member's_sign": {"agree": 3, "disagree": 0}, "on_each_pair's_order": {"agree": 2, "disagree": 0, "too_close_to_tell": 1}, "mean_difference": 0.0567, "mean_absolute_difference_as_percent_of_the_mean_size": 5.4, "mean_absolute_difference_in_changes_between_members_as_percent_of_their_mean_size": 17.9}, "RPBE against r²SCAN+rVV10": {"on_each_member's_sign": {"agree": 3, "disagree": 0}, "on_each_pair's_order": {"agree": 2, "disagree": 0, "too_close_to_tell": 1}, "mean_difference": -0.253, "mean_absolute_difference_as_percent_of_the_mean_size": 24.3, "mean_absolute_difference_in_changes_between_members_as_percent_of_their_mean_size": 5.1}}}, {"quantity": "the largest rise on the whole way from the reactants to the products, any desorption included, in eV", "methods_and_checks": [{"for": ["1 Ge", "2 Ge", "3 Ge"], "about": "Plane-wave PAW DFT on slabs in the DFT code, with no zero-point terms. A learned potential proposed the structures, r²SCAN+rVV10 converged them, and any other method is a single point on those. Against seven measured activation energies of eliminations from silanes, halodisilanes and germanes in the gas, r²SCAN+rVV10 with zero-point terms was off by 0.18 eV on average (8%), and missed our mark on the changes between like reactions (0.28 eV off, or about 100% of their mean size). On those molecules ωB97M-V (7%) and CCSD(T) (5%) met our marks. Taking SiF₂, SiCl₂, GeCl₂ or GeBr₂ out of a whole dimer on a perfect (100) terrace needed about twice the energy that their measured desorption temperatures imply (2.1 eV or 93% more, for an assumed prefactor of 10¹⁴ per second), which missed our mark, so a real face probably loses them by another route. RPBE has no dispersion term, so can put a state that dispersion binds, as it does a large adsorbed molecule, far too high. The methods' agreement is therefore also counted without it."}, {"for": ["none"], "about": "Plane-wave PAW DFT on slabs in the DFT code, with no zero-point terms. A learned potential proposed the structures, r²SCAN+rVV10 converged them, and any other method is a single point on those. Against seven measured activation energies of eliminations from silanes, halodisilanes and germanes in the gas, r²SCAN+rVV10 with zero-point terms was off by 0.18 eV on average (8%), and missed our mark on the changes between like reactions (0.28 eV off, or about 100% of their mean size). On those molecules ωB97M-V (7%) and CCSD(T) (5%) met our marks. Taking SiF₂, SiCl₂, GeCl₂ or GeBr₂ out of a whole dimer on a perfect (100) terrace needed about twice the energy that their measured desorption temperatures imply (2.1 eV or 93% more, for an assumed prefactor of 10¹⁴ per second), which missed our mark, so a real face probably loses them by another route. RPBE has no dispersion term, so can put a state that dispersion binds, as it does a large adsorbed molecule, far too high. The methods' agreement is therefore also counted without it. A value “on a cluster” is a hybrid's on the slab, corrected to the named method on a cluster that is cut from it, and so isn't independent of that hybrid's."}], "members": [{"member": "1 Ge", "note": "Its own record lists a doubt. Earlier steps left its group in a pit, and the value includes the relief of any strain there. Its layer is crowded, and the value includes that strain or its relief.", "r²SCAN+rVV10": 0.93, "HSE06-D3(BJ)": 1.08, "rev-vdW-DF2": 0.74, "RPBE": 0.66, "ωB97M-V": 0.96}, {"member": "2 Ge", "note": "Its own record lists a doubt. Earlier steps left its group in a pit, and the value includes the relief of any strain there. Its layer is crowded, and the value includes that strain or its relief.", "r²SCAN+rVV10": 1.3, "HSE06-D3(BJ)": 1.39, "rev-vdW-DF2": 1.08, "RPBE": 1.04, "ωB97M-V": 1.4}, {"member": "3 Ge", "note": "No path was found. Earlier steps left its group in a pit, and the value includes the relief of any strain there. Its layer is crowded, and the value includes that strain or its relief."}, {"member": "none", "note": "Its own record lists a doubt. Earlier steps left its group in a pit, and the value includes the relief of any strain there. Its layer is crowded, and the value includes that strain or its relief.", "r²SCAN+rVV10": 0.91, "CCSD(T) on a cluster": 1.09, "HSE06-D3(BJ)": 0.94, "rev-vdW-DF2": 0.72, "RPBE": 0.67, "ωB97M-V": 0.94}], "agreement": {"margin": 0.03, "all methods but RPBE and CCSD(T) on a cluster": {"on_each_member's_sign": {"agree": 3, "disagree": 0}, "on_each_pair's_order": {"agree": 2, "disagree": 0, "too_close_to_tell": 1}}, "all methods": {"on_each_member's_sign": {"agree": 3, "disagree": 0}, "on_each_pair's_order": {"agree": 2, "disagree": 0, "too_close_to_tell": 1}}, "HSE06-D3(BJ) against r²SCAN+rVV10": {"on_each_member's_sign": {"agree": 3, "disagree": 0}, "on_each_pair's_order": {"agree": 2, "disagree": 0, "too_close_to_tell": 1}, "mean_difference": 0.09, "mean_absolute_difference_as_percent_of_the_mean_size": 8.6, "mean_absolute_difference_in_changes_between_members_as_percent_of_their_mean_size": 30.8}, "rev-vdW-DF2 against r²SCAN+rVV10": {"on_each_member's_sign": {"agree": 3, "disagree": 0}, "on_each_pair's_order": {"agree": 2, "disagree": 0, "too_close_to_tell": 1}, "mean_difference": -0.2, "mean_absolute_difference_as_percent_of_the_mean_size": 19.1, "mean_absolute_difference_in_changes_between_members_as_percent_of_their_mean_size": 7.7}, "ωB97M-V against r²SCAN+rVV10": {"on_each_member's_sign": {"agree": 3, "disagree": 0}, "on_each_pair's_order": {"agree": 2, "disagree": 0, "too_close_to_tell": 1}, "mean_difference": 0.0533, "mean_absolute_difference_as_percent_of_the_mean_size": 5.1, "mean_absolute_difference_in_changes_between_members_as_percent_of_their_mean_size": 17.9}, "RPBE against r²SCAN+rVV10": {"on_each_member's_sign": {"agree": 3, "disagree": 0}, "on_each_pair's_order": {"agree": 2, "disagree": 0, "too_close_to_tell": 1}, "mean_difference": -0.257, "mean_absolute_difference_as_percent_of_the_mean_size": 24.5, "mean_absolute_difference_in_changes_between_members_as_percent_of_their_mean_size": 7.7}}}, {"quantity": "the reaction energy, in eV", "methods_and_checks": [{"for": ["1 Ge", "2 Ge", "3 Ge"], "about": "Plane-wave PAW DFT on slabs in the DFT code, with no zero-point terms. A learned potential proposed the structures, r²SCAN+rVV10 converged them, and any other method is a single point on those. Against seven measured activation energies of eliminations from silanes, halodisilanes and germanes in the gas, r²SCAN+rVV10 with zero-point terms was off by 0.18 eV on average (8%), and missed our mark on the changes between like reactions (0.28 eV off, or about 100% of their mean size). On those molecules ωB97M-V (7%) and CCSD(T) (5%) met our marks. Taking SiF₂, SiCl₂, GeCl₂ or GeBr₂ out of a whole dimer on a perfect (100) terrace needed about twice the energy that their measured desorption temperatures imply (2.1 eV or 93% more, for an assumed prefactor of 10¹⁴ per second), which missed our mark, so a real face probably loses them by another route. RPBE has no dispersion term, so can put a state that dispersion binds, as it does a large adsorbed molecule, far too high. The methods' agreement is therefore also counted without it."}, {"for": ["none"], "about": "Plane-wave PAW DFT on slabs in the DFT code, with no zero-point terms. A learned potential proposed the structures, r²SCAN+rVV10 converged them, and any other method is a single point on those. Against seven measured activation energies of eliminations from silanes, halodisilanes and germanes in the gas, r²SCAN+rVV10 with zero-point terms was off by 0.18 eV on average (8%), and missed our mark on the changes between like reactions (0.28 eV off, or about 100% of their mean size). On those molecules ωB97M-V (7%) and CCSD(T) (5%) met our marks. Taking SiF₂, SiCl₂, GeCl₂ or GeBr₂ out of a whole dimer on a perfect (100) terrace needed about twice the energy that their measured desorption temperatures imply (2.1 eV or 93% more, for an assumed prefactor of 10¹⁴ per second), which missed our mark, so a real face probably loses them by another route. RPBE has no dispersion term, so can put a state that dispersion binds, as it does a large adsorbed molecule, far too high. The methods' agreement is therefore also counted without it. A value “on a cluster” is a hybrid's on the slab, corrected to the named method on a cluster that is cut from it, and so isn't independent of that hybrid's."}], "members": [{"member": "1 Ge", "note": "Its own record lists a doubt. Earlier steps left its group in a pit, and the value includes the relief of any strain there. Its layer is crowded, and the value includes that strain or its relief. It's to the lowest product found, which is at another bond or site than the path. The path's own is +0.93 eV in r²SCAN+rVV10.", "r²SCAN+rVV10": 0.8, "HSE06-D3(BJ)": 0.93, "rev-vdW-DF2": 0.53, "RPBE": -0.84, "ωB97M-V": 0.75}, {"member": "2 Ge", "note": "Its own record lists a doubt. Earlier steps left its group in a pit, and the value includes the relief of any strain there. Its layer is crowded, and the value includes that strain or its relief.", "r²SCAN+rVV10": 1.24, "HSE06-D3(BJ)": 1.39, "rev-vdW-DF2": 0.94, "RPBE": -0.39, "ωB97M-V": 1.24}, {"member": "3 Ge", "note": "Its own record lists a doubt. Earlier steps left its group in a pit, and the value includes the relief of any strain there. Its layer is crowded, and the value includes that strain or its relief.", "r²SCAN+rVV10": 1.29, "HSE06-D3(BJ)": 1.38, "rev-vdW-DF2": 1.02, "RPBE": -0.32, "ωB97M-V": 1.18}, {"member": "none", "note": "Its own record lists a doubt. Earlier steps left its group in a pit, and the value includes the relief of any strain there. Its layer is crowded, and the value includes that strain or its relief.", "r²SCAN+rVV10": 0.81, "CCSD(T) on a cluster": 0.83, "HSE06-D3(BJ)": 0.94, "rev-vdW-DF2": 0.55, "RPBE": -0.78, "ωB97M-V": 0.73}], "agreement": {"margin": 0.03, "all methods but RPBE and CCSD(T) on a cluster": {"on_each_member's_sign": {"agree": 4, "disagree": 0}, "on_each_pair's_order": {"agree": 4, "disagree": 1, "too_close_to_tell": 1}}, "all methods": {"on_each_member's_sign": {"agree": 0, "disagree": 4}, "on_each_pair's_order": {"agree": 4, "disagree": 1, "too_close_to_tell": 1}}, "HSE06-D3(BJ) against r²SCAN+rVV10": {"on_each_member's_sign": {"agree": 4, "disagree": 0}, "on_each_pair's_order": {"agree": 4, "disagree": 0, "too_close_to_tell": 2}, "mean_difference": 0.125, "mean_absolute_difference_as_percent_of_the_mean_size": 12.1, "mean_absolute_difference_in_changes_between_members_as_percent_of_their_mean_size": 9.5}, "rev-vdW-DF2 against r²SCAN+rVV10": {"on_each_member's_sign": {"agree": 4, "disagree": 0}, "on_each_pair's_order": {"agree": 5, "disagree": 0, "too_close_to_tell": 1}, "mean_difference": -0.275, "mean_absolute_difference_as_percent_of_the_mean_size": 26.6, "mean_absolute_difference_in_changes_between_members_as_percent_of_their_mean_size": 6.3}, "ωB97M-V against r²SCAN+rVV10": {"on_each_member's_sign": {"agree": 4, "disagree": 0}, "on_each_pair's_order": {"agree": 4, "disagree": 1, "too_close_to_tell": 1}, "mean_difference": -0.06, "mean_absolute_difference_as_percent_of_the_mean_size": 5.8, "mean_absolute_difference_in_changes_between_members_as_percent_of_their_mean_size": 18.9}, "RPBE against r²SCAN+rVV10": {"on_each_member's_sign": {"agree": 0, "disagree": 4}, "on_each_pair's_order": {"agree": 5, "disagree": 0, "too_close_to_tell": 1}, "mean_difference": -1.62, "mean_absolute_difference_as_percent_of_the_mean_size": 156.3, "mean_absolute_difference_in_changes_between_members_as_percent_of_their_mean_size": 8.9}}}]}